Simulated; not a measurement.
{"formula": "C12H8Cl2FeN4", "space_group": "P2_1/c", "property": "band gap", "method": {"name": "HSE06, without phonons or spin–orbit coupling", "program": "dft", "known_error": "In our tests on 44 magnetic insulators of 3d metals, HSE06 missed the measured gap, mostly an edge of absorption, by 0.7 eV on average, and was usually too wide."}, "notes": ["Whether the gap is direct is judged in the zone of the magnetic cell, which is twice as large as the crystal's primitive cell and folds its bands.", "The remaining notes are on the crystal's structure and ground state.", "r²SCAN+rVV10 can choose the wrong magnetic order, or give one to a crystal that really has none."], "structure": {"cell": {"a": 3.539, "b": 13.544, "c": 13.088, "beta": 101.47}, "sites": [["Fe", "2a", 0, 0, 0], ["C", "4e", 0.0255, 0.161, 0.3641], ["C", "4e", 0.0917, 0.2225, 0.0061], ["C", "4e", 0.1283, 0.1814, 0.4709], ["C", "4e", 0.1086, 0.7391, 0.2014], ["C", "4e", 0.1289, 0.6669, 0.6611], ["C", "4e", 0.2807, 0.1085, 0.5459], ["N", "4e", 0.0291, 0.6476, 0.5583], ["N", "4e", 0.4154, 0.0525, 0.6095], ["H", "4e", 0.0504, 0.0871, 0.3348], ["H", "4e", 0.17, 0.2048, 0.0883], ["H", "4e", 0.1983, 0.7268, 0.2844], ["H", "4e", 0.2274, 0.6046, 0.7112], ["Cl", "4e", 0.3976, 0.5428, 0.3737]], "relaxed_in": "r²SCAN+rVV10", "starting_structure": "a measured one from the Crystallography Open Database"}, "values": {"band_gap_eV": 2.3, "gap_type": "direct", "least_direct_gap_eV": 2.3}, "ground_state": {"method": "r²SCAN+rVV10", "program": "dft", "energy_above_hull_meV_per_atom": 283, "band_gap_eV": 0.97, "magnetic_order": "antiferromagnetic"}, "notes_on_the_results": {"notes": ["The remaining notes are on the crystal's structure and ground state.", "Its volume ends 6% smaller than in the measured structure from which it began. The calculation leaves out thermal and zero-point expansion.", "An atom of Fe has a shortest bond of 2.14 Å, against 2.28 in the starting structure."]}, "run_times": {"this_property": ["HSE06 single point with band energies (108 atoms, 4 k-points, bands at 7 k-points, spin-polarised): 4.2 min on 32 vCPUs (AMD EPYC)."]}}